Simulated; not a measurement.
{"formula": "CaPd5As2", "space_group": "Immm", "property": "optical response and colour of a metal", "method": {"name": "r²SCAN", "program": "dft", "known_error": "In our tests on 21 metals, its reflectance near 633 nm missed the measured one by 4 percentage points in the median, but by 19 to 28 in copper, TiN and AuAl₂, and in an earlier test by 38 in VN."}, "notes": ["The spectrum is that of independent particles, without local fields or spin–orbit coupling. The free electrons' damping isn't calculated, but taken as 0.1 eV. The transitions between bands are smeared by 0.1 eV, and their lifetimes, which would smooth peaks and dips, are left out.", "A reflectance is a flat surface's at normal incidence, and the colour is that of its mirror reflection in daylight. They and ε are means over polarisations. The film is free-standing and has that mean ε, and the sunlight is AM1.5G. The sphere is far smaller than the wavelength, and a value for a range is a mean over photon energy.", "The lowest plasmon is taken as the first energy at which ε₁ rises through zero with an ε₂ under 2, or under 5 if that zero is sharp. The strongest peak of energy loss can lie far higher. Over 8 eV ε₁ often grazes zero, so the plasmon can be many eV wide, and another zero could have counted. Its energy hasn't been tested against measurement."], "values": {"unscreened_plasma_energy_of_free_electrons_eV": 3.31, "least_unscreened_plasma_energy_over_polarisations_eV": 2.93, "polarisation_of_plasmon_and_onset": "along b", "lowest_plasmon_eV": 14.3, "interband_onset_eV": null, "reflectance_percent": {"450 nm": 45, "550 nm": 51, "633 nm": 50, "650 nm": 51}, "permittivity_at_633_nm": {"ε1": -1.3, "ε2": 15}, "interband_ε2": {"0.5 eV": 74, "0.75 eV": 45, "1 eV": 26, "1.25 eV": 18, "1.5 eV": 16, "2 eV": 15, "3 eV": 8.8, "5 eV": 5.3}, "plasmonic_quality_−ε1/ε2_at_633_nm": 0.09, "colour_CIELAB": {"L*": 76, "a*": -2, "b*": 6, "C*": 6}, "sunlight_absorbed_by_an_opaque_piece_percent": 44, "daylight_through_a_10_nm_film_percent": 33, "width_of_hyperbolic_range_eV": 0.0, "absorption_of_a_small_sphere_in_water_um2_per_um3": {"400 to 700 nm": 22, "700 to 1350 nm": 7.3}, "mean_interband_ε2_from_800_to_2500_nm": 32}, "structure": {"cell": {"a": 4.053, "b": 7.219, "c": 9.563}, "sites": [["Ca", "2a", 0, 0, 0], ["Pd", "2d", 0.5, 0, 0.5], ["Pd", "8l", 0, 0.1929, 0.3501], ["As", "4j", 0.5, 0, 0.2472]], "relaxed_in": "r²SCAN", "starting_structure": "a calculated one from the Alexandria database"}, "ground_state": {"method": "r²SCAN", "program": "dft", "energy_above_hull_meV_per_atom": 33, "magnetic_order": "none"}, "notes_on_the_results": {"notes": ["The free electrons' plasma energy is 3.31 eV (2.9 along a, 3.6 along b and 3.4 along c). The plasmon is given for light polarised along b, where the crystal conducts best. That polarisation's ε₁ first rises through zero at 4.35 eV, but with an ε₂ of 5.3 that is too damped to count as a plasmon. The lowest zero that is sharp, or has little loss, is the plasmon at 14.30 eV.", "For light polarised along b, the ε₂ of the transitions between bands is already over 1 at 0.3 eV, the lowest energy that is looked at, so no onset is given. A clear window, in which it stays under 1 just above the plasmon, is looked for only where the plasmon lies under 5 eV.", "At 633 nm, by axis, ε is 1.1 + 13i along a, −2.8 + 17i along b and −2.4 + 13i along c. Depending on the polarisation, it reflects 46% along a, 55% along b and 51% along c, a contrast of 9 points.", "The absorption of a small sphere of it in water has no strong, clear peak between 0.5 and 5 eV, but rises to 72 μm² per μm³ by 5 eV. The sphere's plasmon needs ε₁ near −3.5 and a small ε₂.", "From 2.89 eV to 4.34 eV, ε₁ is negative for one polarisation and positive for another, and that is the widest of several such stretches. But to count as hyperbolic it has to be larger in size than ε₂ in both, and no such range is 0.05 eV wide. Within that stretch it comes nearest at 3.40 eV, where ε is 1.5 + 8.5i along a, −3.5 + 9.1i along b and −0.10 + 7.2i along c."]}, "run_times": {"this_property": ["r²SCAN single point with independent-particle optics (8 atoms, 432 k-points, 216-point k-mesh for the optics, 138 bands, k·p interpolation between the k-points): 1.8 min on 4 vCPUs (AMD EPYC)."]}}